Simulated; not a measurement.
{"formula": "SrIrO3", "space_group": "C2/c", "property": "orbital make-up of the electronic states", "method": {"name": "r²SCAN, with Löwdin's projections of the states", "program": "our DFT code", "known_error": "In our tests on 61 crystals, our DFT code and VASP agreed within 0.05 eV on a centre and 1 point on a share nine times in ten, but another choice of orbitals often changes a share by 10 to 60% of itself, and typically moves a centre by 0.1 eV, or by 0.3 for an early metal's d and 0.7 for a metal's p."}, "notes": ["Our DFT code projects the states on free atoms' orbitals, made orthogonal by Löwdin's method, and our own script averages over energy, so counts and shares are approximate.", "A shell's centre is the mean energy of the middle 80% of its filled states, over all its element's atoms, and its marks are the means around their 10% and 90% points. Its count includes its share of the bonds, so a formally empty shell has one too.", "What a shell has below the lowest energy that is counted, as in the 2s bands of N, O and F, is left out, so its count can be short.", "Energies are from the Fermi level, and states are counted down to −12 eV. A shell may have gaps between its marks, so its centre is a mean and needn't be a level. Weight in a distant band can pull a mark far out, and the centre too.", "Densities of states are of both spins, and are converged to about 5%, except beside narrow peaks and in dips. Those at the Fermi level are averaged over about 0.1 eV, so beside a steep edge they take in its tail.", "The rest of the states lies in shells that aren't named, such as most elements' outer s, or in no orbital, as between the atoms. Most metals' empty p shells aren't projected on, so their neighbours' counts and shares take in part of that weight.", "The empty d shell of Sr is projected on for the shares, and not for the counts.", "The d shell of Sr is wide enough to take in part of the neighbours' states, so its weight at the Fermi level can be too high.", "These states are calculated without spin–orbit coupling, which would split Ir 5d.", "The remaining notes are on the crystal's structure and ground state.", "The crystal's structure is within 0.1 Å of space group R-3c.", "Without a U, r²SCAN can turn an insulating oxide or halide with moments into a metal.", "The magnetic orders were compared without spin–orbit coupling, which is strong on Ir, and can change which is lowest.", "r²SCAN can give a metal moments that are too large, or that the real one lacks, and can choose the wrong order."], "structure": {"cell": {"a": 9.409, "b": 5.671, "c": 5.496, "beta": 123.1}, "sites": [["Sr", "4e", 0, 0.2486, 0.25], ["Ir", "4c", 0.25, 0.25, 0], ["O", "4e", 0, 0.6749, 0.25], ["O", "8f", 0.2112, 0.0327, 0.679]], "relaxed_in": "r²SCAN", "starting_structure": "a calculated one from the Open Quantum Materials Database"}, "values": {"filled_shells": {"Ir 5d": {"electrons_per_atom": 6.7, "centre_eV": -3.77, "lower_mark_eV": -7.4, "upper_mark_eV": -0.4}, "O 2p": {"electrons_per_atom": 5.0, "centre_eV": -4.27, "lower_mark_eV": -7.2, "upper_mark_eV": -1.4}}, "states_at_the_fermi_level_per_eV_per_atom": 0.37, "mean_states_per_eV_per_atom_in_ranges_from_the_fermi_level": {"−1.5 to 0 eV": 0.56, "−0.3 to 0 eV": 0.55, "0 to 0.3 eV": 0.33, "0 to 1.5 eV": 0.18}, "shares_at_the_fermi_level_percent": {"Ir 5d": 59, "O 2p": 36, "Sr 4d": 2, "the rest": 3}, "states_at_the_fermi_level_per_eV_per_atom_of_its_element": {"Sr 4d": 0.039, "Ir 5d": 1.09, "O 2p": 0.22}}, "ground_state": {"method": "r²SCAN", "program": "our DFT code", "energy_above_hull_meV_per_atom": 57, "magnetic_order": "ferromagnetic"}, "notes_on_the_results": {"notes": ["Within 1.5 eV of the Fermi level the density of states, per eV and atom and averaged over about 0.1 eV, is highest (0.89) at −0.35 eV. It stays above half of that from −1.13 to −0.08 eV. Within 1.5 eV of the Fermi level it is lowest (0.008) at +0.95 eV.", "The remaining notes are on the crystal's structure and ground state.", "The crystal lies 57 meV per atom above another structure of this formula, one built by analogy with a form of CaIrO₃, in space group Cmcm.", "Another structure of this formula, one from the Materials Project in space group C2/c, lies 21 meV per atom below the crystal.", "Spin–orbit coupling takes the ground state's largest spin moment from 0.47 to 0.17 μB."]}, "run_times": {"this_property": ["Our DFT code, r²SCAN single point with density of states, 2 runs (10 atoms, 8×8×8 k-mesh, 14×14×14 k-mesh for the density of states, spin-polarised): 93 s to 1.9 min each on 16 vCPUs (Intel Xeon).", "Of these, the runs added for the analysis of the shells (methods run: r²SCAN) used 31 vCPU-minutes.", "Of these, the runs added for the analysis of the Fermi level (methods run: r²SCAN) used 25 vCPU-minutes.", "A calculation may also rest on runs that weren't added for it."]}}